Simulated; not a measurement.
{"formula": "Y2Cu2Ge3", "space_group": "Cmcm", "property": "plasma frequency and Fermi velocity", "method": {"name": "r²SCAN", "program": "The DFT code and BoltzTraP2 26.3.1", "known_error": "In our tests on 28 metals, its plasma frequencies missed the measured ones by 13% in the median and were mostly too high, most of all in the magnets Fe and FeSn, at 1.7 and 2.6 times the measured."}, "notes": ["BoltzTraP2 interpolated the bands from 2688 irreducible k-points. The sums over the Fermi surface are at 300 K, without spin–orbit coupling. The plasma frequency is Drude's, unscreened. All electrons are taken to have one mean free path λ, which isn't calculated. Correlations that make electrons heavier are left out."], "structure": {"cell": {"a": 4.23, "b": 17.967, "c": 6.691}, "sites": [["Y", "4c", 0, 0.0516, 0.25], ["Y", "4c", 0, 0.8423, 0.25], ["Cu", "8f", 0, 0.3076, 0.5615], ["Ge", "4c", 0, 0.2223, 0.25], ["Ge", "8f", 0, 0.4351, 0.0618]], "relaxed_in": "r²SCAN", "starting_structure": "a calculated one from the Alexandria database"}, "values": {"plasma_frequency_eV": 2.92, "rms_fermi_velocity_1e5_m_per_s": 5.26, "resistivity_times_mean_free_path_1e-16_ohm_m2": 32.9, "lowest_plasma_frequency_eV": 1.92, "highest_plasma_frequency_eV": 3.41, "resistivity_times_mean_free_path_along_best_axis_1e-16_ohm_m2": 25.6, "resistivity_times_mean_free_path_along_worst_axis_1e-16_ohm_m2": 72.5}, "ground_state": {"method": "r²SCAN", "program": "dft", "energy_above_hull_meV_per_atom": 12, "magnetic_order": "none"}, "notes_on_the_results": {"notes": ["The plasma frequency is 3.41 eV along a, 3.20 along c and 1.92 along b, with a root mean square of 2.92. On their own k-mesh, these sums have 0.21 states per eV and atom at the Fermi level.", "The resistivity times λ is 25.6 × 10⁻¹⁶ Ω m² along a, 26.1 along c and 72.5 along b, with a harmonic mean of 32.9."]}, "run_times": {"this_property": ["r²SCAN single point with band energies, 11 runs (14 atoms, 162 k-points): from 12 s (bands at 80 k-points) to 60 s (bands at 896 k-points) on 16 vCPUs (AMD EPYC), summing to 5.7 min.", "BoltzTraP2, band interpolation and Boltzmann transport, 5 runs (14 atoms, 5 bands): from 3 s (80 irreducible k-points) to 48 s (2,688 irreducible k-points) on 4 vCPUs (AMD EPYC), summing to 68 s.", "Together these used 96 vCPU-minutes."]}}